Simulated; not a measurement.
{"material": "amorphous Ti₅₁Nb₃₂Ta₁₇ oxide", "family": "optical oxide films and glasses", "design": {"base": "Ti", "second": "Ta", "second_percent": 17, "third": "Nb", "third_percent": 32, "fourth": null, "fourth_percent": 0}, "nominal_atomic_percent": {"Nb": 9.86, "O": 69.18, "Ta": 5.24, "Ti": 15.72}, "method": "One cell of this glass, which learned potentials quenched from the melt and DFT then relaxed. One cell's values scatter about the glass's. Springs kept the hot anions from pairing. So fast a quench leaves more disorder than a real glass has, and the composition may really crystallise or unmix. VASP then calculated the cells in r²SCAN+rVV10 at one k-point, without spin. A cell counts as relaxed if no force is over 0.15 eV/Å. A learned potential proposes how the ions follow a strain or a field, and directions in which it slides are pinned. That can leave one cell's modulus a fifth too high. The moduli are Voigt's averages, an upper bound. Neighbours are counted within 1.32 times the cation's usual distance to its three nearest anions, and their means are over the cations. The mean bond length averages each kind of bond's median. The formation energy is from the elements' crystals and molecules, whose runs had their own cutoff and k-meshes, with no correction. The electrons' responses are plain r²SCAN's. The spectrum is of independent electrons on a finer mesh, with the empty bands raised by HSE06's shift. Tauc's line is fitted where α is 30,000 to 200,000 per cm, and no gap is given where it ends well below the cells' lowest transitions. The index is at 633 nm, from ε∞ in a finite field, with that spectrum's dispersion.", "check_against_measurements": {"summary": "Against measurements on dense films and bulk glasses of oxides and oxynitrides, this method's mean error, and its root-mean-square error in a change, were: density 1% low and 5% (45 cases); Young's modulus 18% low and 21% (29 cases); index 1% high and 3% (34 cases); dielectric constant κ 3% low and 37% (76 cases); Tauc gap 13% low and 23% (31 cases, and 1 with no value). Over amorphous materials of all sorts, they were 1% high and 2% for 50 bond lengths, and 1% high and 13% for 53 coordination numbers. No formation energy or thermal conductivity was compared.", "properties": {"density": {"bar": "met", "least_change_taken_as_resolved": "12%"}, "Young's modulus": {"bar": "missed, with an error in a change of 21% (23% among films), against a bar of 11% and 64% for predicting no change", "least_change_taken_as_resolved": "26%"}, "refractive index": {"bar": "missed, with an error in a change of 4.1% among films, against a bar of 3.5% and 19% for predicting no change", "least_change_taken_as_resolved": "7%"}, "dielectric constant κ": {"bar": "missed, with an error in a change of 37% (45% among films), against a bar of 15% and 90% for predicting no change", "least_change_taken_as_resolved": "57%"}, "Tauc gap": {"bar": "missed, with an error in a change of 23%, against a bar of 9% and 39% for predicting no change", "least_change_taken_as_resolved": "26%"}, "mean bond length": {"bar": "missed, with an error in a change of 2.7% among films, against a bar of 2% and 22% for predicting no change", "least_change_taken_as_resolved": "4%"}, "mean coordination number": {"bar": "missed, with an error in a change of 13% (15% among films), against a bar of 10% and 69% for predicting no change", "least_change_taken_as_resolved": "17%"}}}, "atoms_in_the_cell": {"Nb": 11, "O": 72, "Ta": 5, "Ti": 16}, "density_g_per_cm3": 4.999, "youngs_modulus_gpa": 113.92, "mean_coordination": 5.688, "mean_bond_length_angstrom": 1.955, "formation_energy_ev_per_atom": -3.083, "bulk_modulus_gpa": 96.445, "shear_modulus_gpa": 43.71, "failures": [], "structure_from_the_learned_potential": {"cubic_cell_side_angstrom": 10.855, "positions_angstrom": {"Nb": [[4.937, 2.653, 0.168], [9.97, 9.793, 3.173], [4.331, 0.368, 5.027], [7.126, 2.549, 4.307], [9.87, 6.02, 2.345], [4.641, 8.702, 0.564], [5.384, 3.833, 6.814], [1.412, 8.851, 5.31], [2.294, 2.657, 2.822], [4.798, 7.018, 6.894], [10.404, 8.321, 9.958]], "O": [[1.88, 7.175, 4.095], [4.556, 5.311, 5.731], [1.986, 4.99, 5.671], [3.56, 3.405, 7.177], [5.523, 9.5, 2.317], [9.196, 3.004, 4.211], [4.881, 4.426, 1.04], [0.888, 6.818, 9.507], [6.59, 8.016, 6.9], [1.678, 7.72, 6.805], [3.176, 8.197, 10.286], [4.076, 8.65, 7.766], [1.109, 0.728, 10.467], [7.327, 0.015, 0.585], [5.572, 9.6, 4.967], [10.011, 10.282, 9.36], [5.278, 1.446, 1.554], [6.144, 5.676, 7.538], [6.494, 3.912, 3.161], [3.547, 6.241, 8.114], [0.921, 4.673, 8.237], [0.839, 3.829, 10.79], [8.475, 9.635, 6.417], [3.062, 9.945, 4.674], [10.498, 8.748, 5.032], [8.111, 1.474, 5.843], [0.821, 6.223, 1.846], [2.895, 2.307, 1.097], [7.833, 6.004, 1.807], [0.515, 2.247, 2.603], [6.407, 10.771, 7.554], [9.63, 4.167, 1.757], [9.339, 7.787, 8.462], [3.448, 7.946, 2.121], [3.501, 3.186, 9.794], [7.341, 4.069, 5.634], [9.862, 10.839, 1.626], [9.18, 4.287, 9.218], [10.301, 3.617, 6.46], [9.86, 5.629, 4.133], [1.22, 2.247, 5.506], [1.096, 9.407, 3.141], [8.818, 5.978, 6.655], [5.906, 7.265, 0.947], [6.745, 7.577, 4.124], [1.132, 9.159, 8.972], [5.446, 2.515, 5.524], [6.77, 3.173, 10.808], [6.577, 3.189, 8.153], [7.902, 1.672, 2.635], [0.851, 8.773, 0.632], [6.021, 0.917, 3.971], [2.876, 10.777, 8.987], [1.402, 2.083, 8.346], [8.051, 9.88, 3.613], [1.348, 10.334, 6.646], [7.304, 6.528, 9.665], [9.711, 6.491, 0.022], [4.063, 7.57, 5.194], [5.505, 9.399, 9.915], [8.721, 8.796, 0.061], [8.205, 1.163, 9.059], [10.153, 0.919, 7.215], [4.769, 6.154, 3.252], [2.695, 4.417, 3.236], [5.156, 1.232, 9.657], [3.352, 1.614, 3.895], [9.269, 2.069, 0.244], [4.06, 0.568, 6.804], [3.487, 10.308, 0.836], [9.702, 7.943, 2.53], [10.313, 0.45, 4.335]], "Ta": [[7.776, 6.879, 7.845], [1.647, 3.562, 6.823], [10.793, 5.087, 9.765], [4.8, 10.637, 8.536], [0.798, 0.195, 8.258]], "Ti": [[6.529, 0.293, 2.192], [9.57, 2.422, 2.052], [1.926, 2.464, 10.204], [9.136, 4.571, 5.49], [5.081, 8.076, 3.634], [2.451, 7.645, 8.489], [7.782, 7.217, 0.381], [8.952, 0.259, 10.755], [7.303, 9.077, 5.105], [7.887, 2.933, 9.447], [8.179, 0.346, 7.257], [2.115, 9.992, 10.65], [5.949, 5.338, 2.129], [10.208, 1.799, 5.497], [3.121, 5.779, 4.459], [1.646, 7.865, 2.27]]}}, "structure_relaxed_by_dft": {"cubic_cell_side_angstrom": 10.849, "positions_angstrom": {"Nb": [[4.924, 2.674, 0.161], [9.974, 9.771, 3.142], [4.341, 0.353, 5.023], [7.113, 2.549, 4.298], [9.865, 5.996, 2.328], [4.624, 8.697, 0.559], [5.378, 3.825, 6.804], [1.423, 8.833, 5.302], [2.3, 2.647, 2.833], [4.796, 7.04, 6.901], [10.394, 8.329, 9.94]], "O": [[1.879, 7.162, 4.081], [4.578, 5.301, 5.73], [1.994, 5.011, 5.69], [3.55, 3.406, 7.17], [5.522, 9.495, 2.328], [9.195, 2.997, 4.195], [4.864, 4.458, 1.016], [0.903, 6.813, 9.51], [6.594, 8.012, 6.94], [1.688, 7.705, 6.808], [3.175, 8.18, 10.271], [4.099, 8.654, 7.775], [1.097, 0.736, 10.464], [7.304, 0.016, 0.579], [5.593, 9.586, 4.993], [10.007, 10.272, 9.331], [5.255, 1.461, 1.556], [6.143, 5.668, 7.552], [6.465, 3.905, 3.157], [3.557, 6.229, 8.107], [0.906, 4.67, 8.241], [0.807, 3.817, 10.788], [8.487, 9.617, 6.452], [3.083, 9.909, 4.65], [10.499, 8.736, 5.014], [8.103, 1.459, 5.824], [0.825, 6.21, 1.833], [2.892, 2.316, 1.092], [7.827, 5.994, 1.802], [0.522, 2.234, 2.598], [6.409, 10.776, 7.55], [9.622, 4.159, 1.76], [9.366, 7.717, 8.473], [3.448, 7.949, 2.122], [3.496, 3.195, 9.78], [7.34, 4.061, 5.637], [9.849, 0.008, 1.619], [9.14, 4.332, 9.21], [10.287, 3.611, 6.459], [9.871, 5.617, 4.121], [1.228, 2.268, 5.473], [1.103, 9.407, 3.131], [8.811, 6.002, 6.606], [5.894, 7.267, 0.979], [6.749, 7.567, 4.134], [1.147, 9.16, 8.967], [5.446, 2.492, 5.52], [6.769, 3.185, 10.816], [6.574, 3.183, 8.157], [7.888, 1.668, 2.631], [0.844, 8.773, 0.623], [6.025, 0.896, 3.966], [2.868, 10.792, 8.984], [1.404, 2.08, 8.334], [8.06, 9.881, 3.637], [1.356, 10.318, 6.625], [7.304, 6.537, 9.698], [9.72, 6.506, 0.05], [4.047, 7.562, 5.206], [5.517, 9.383, 9.922], [8.716, 8.823, 0.045], [8.208, 1.167, 9.057], [10.152, 0.927, 7.196], [4.765, 6.164, 3.248], [2.709, 4.401, 3.251], [5.147, 1.225, 9.662], [3.369, 1.6, 3.887], [9.245, 2.073, 0.243], [4.056, 0.556, 6.802], [3.492, 10.309, 0.833], [9.661, 7.943, 2.509], [10.309, 0.438, 4.322]], "Ta": [[7.764, 6.834, 7.849], [1.634, 3.571, 6.821], [10.769, 5.095, 9.774], [4.795, 10.623, 8.527], [0.798, 0.194, 8.23]], "Ti": [[6.5, 0.311, 2.185], [9.567, 2.397, 2.054], [1.913, 2.47, 10.193], [9.132, 4.575, 5.481], [5.092, 8.092, 3.642], [2.417, 7.596, 8.503], [7.768, 7.243, 0.405], [8.922, 0.256, 10.733], [7.336, 9.07, 5.116], [7.875, 2.94, 9.449], [8.183, 0.357, 7.256], [2.107, 10.005, 10.643], [5.939, 5.352, 2.119], [10.207, 1.802, 5.46], [3.136, 5.774, 4.468], [1.65, 7.851, 2.265]]}}, "run_times": ["melt and quench on the learned potential PET-MAD-S 1.6 (with VASP's single points, to correct its pressure), 5 runs (97 to 104 atoms): 7,329 to 8,169 s each on 4 vCPUs (AMD EPYC).", "r²SCAN+rVV10 relaxation in VASP, 6 runs (97 to 104 atoms): 628 to 4,035 s each on 16 vCPUs (AMD EPYC, Intel Xeon).", "r²SCAN response to a field in VASP, 4 runs (97 to 104 atoms): 1,615 to 4,540 s each on 16 vCPUs (AMD EPYC, Intel Xeon).", "r²SCAN+rVV10 force constants in VASP, 4 runs (97 to 104 atoms): 649 to 1,058 s each on 16 vCPUs (AMD EPYC, Intel Xeon).", "r²SCAN+rVV10 elastic constants in VASP, 6 runs (97 to 104 atoms): 1,114 to 1,843 s each on 16 vCPUs (AMD EPYC, Intel Xeon).", "HSE06 levels in VASP, 4 runs (97 to 104 atoms): 209 to 495 s each on 16 vCPUs (AMD EPYC).", "r²SCAN optical spectrum in VASP, 4 runs (97 to 104 atoms): 534 to 1,322 s each on 16 vCPUs (AMD EPYC, Intel Xeon).", "melt and quench on the learned potential PET-MAD-S 1.6 (97 atoms): 7,587 s on 4 vCPUs (AMD EPYC).", "r²SCAN response to a field in VASP (again, by damped steps, as the Born charges had missed their sum rule) (97 atoms): 2,931 s on 16 vCPUs (Intel Xeon)."]}